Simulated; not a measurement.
{"formula": "Rh3ZnAl2", "space_group": "P4/mmm", "property": "Bader charges", "method": {"name": "r²SCAN, with Bader's analysis of the density", "program": "our DFT code", "known_error": "In our tests on over 100 crystals, our DFT code's and VASP's mean charges of an element differed by 0.01 e in the median, and by about 0.3 e at most, in perchlorates, where our DFT code's match a calculation with all the electrons."}, "notes": ["Sites are numbered by element in the order of the structure's list, and are given only where an element's atoms differ by 0.05 e or more.", "A Bader charge is not an oxidation state: in a salt it's usually smaller, and in an alloy it also counts how the atoms share the space.", "Our own script averages the atoms' charges, and gives any maximum of the density on a bond between two like atoms of a non-metal or metalloid to those atoms.", "Electrons between the atoms, as in an electride, count as an atom's unless the density has a maximum there."], "structure": {"cell": {"a": 2.975, "c": 8.951}, "sites": [["Rh", "1a", 0, 0, 0], ["Rh", "2g", 0, 0, 0.3285], ["Zn", "1d", 0.5, 0.5, 0.5], ["Al", "2h", 0.5, 0.5, 0.1696]], "relaxed_in": "r²SCAN", "starting_structure": "a calculated one from the Open Quantum Materials Database"}, "values": {"mean_charges_e": {"Rh": -1.55, "Zn": 0.45, "Al": 2.1}, "charges_of_unlike_sites_e": {"Rh1": -1.93, "Rh2": -1.36}, "mean_basin_volumes_Å3": {"Rh": 19.6, "Zn": 10.6, "Al": 4.9}}, "ground_state": {"method": "r²SCAN", "program": "our DFT code", "energy_above_hull_meV_per_atom": 0, "magnetic_order": "none"}, "run_times": {"this_property": ["Our DFT code, r²SCAN single point with Bader charges (6 atoms, 1,152 k-points): 15 s on 4 vCPUs (AMD EPYC)."]}}